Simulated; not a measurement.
{"formula": "BaTiO3", "space_group": "P2_1/m", "property": "band gap under pressure", "method": {"name": "r²SCAN, from cells of slightly less and more volume with the shape and atoms relaxed, at 0 K", "program": "dft", "known_error": "In our tests of r²SCAN on nine mostly stiff crystals without moments, the gap's dE/d ln V was on average 1.0 eV from the measured one and its dE/dP 7 meV per GPa, though a soft crystal's error per GPa can be many times that."}, "notes": ["The remaining notes are on the crystal's structure and ground state.", "The crystal lies 74 meV per atom above another structure of this formula, a measured one (COD 9016624) in space group R3m.", "In a wide-gap oxide of Ti, V, Nb, Ta, Mo or W, the gap in r²SCAN is typically 0 to 15% below the measured edge of absorption, by our tests."], "caution": "Some of these results are doubtful; see the notes after them.", "values": {"gap_slope_with_pressure_meV_per_GPa": null, "gap_slope_with_log_volume_eV": null, "least_direct_gap_slope_with_log_volume_eV": 0.24, "hydrostatic_bulk_modulus_GPa": 54.3}, "measured": ["Measured on BaTiO3 (tetragonal, P4mm): bulk modulus 162.8 GPa (single crystal, 298 K, Reuss value from single-crystal elastic constants).", "Measured on BaTiO3 (tetragonal, P4mm): bulk modulus 177 GPa (polycrystal, 293 K, isotropic average from single-crystal data).", "Measured on BaTiO3 (P4mm): bulk modulus 156 GPa."], "structure": {"cell": {"a": 5.666, "b": 5.338, "c": 6.727, "beta": 109.06}, "sites": [["Ba", "2e", 0.0494, 0.25, 0.252], ["Ti", "2e", 0.4199, 0.25, 0.9082], ["O", "2e", 0.183, 0.25, 0.6616], ["O", "4f", 0.3151, 0.5022, 0.0636]], "relaxed_in": "r²SCAN", "starting_structure": "a calculated one from the Alexandria database"}, "ground_state": {"method": "r²SCAN", "program": "dft", "energy_above_hull_meV_per_atom": 74, "band_gap_eV": 4.2, "magnetic_order": "none"}, "notes_on_the_results": {"notes": ["With 2% less and more volume (steps of 0.02 in ln V), and the shape and atoms relaxed, the pressure changes by +1.12 and −1.05 GPa, which is a bulk modulus of 54.3 GPa. Each 1% of volume changes a by 0.42%, b by 0.21% and c by 0.34%, and the angles too.", "The r²SCAN gap changes by −7 meV when squeezed and by −6 meV when stretched. Those make no single slope, as the bottom of the conduction bands moves to another k-point when stretched. The squeezed side alone gives a dE/d ln V of 0.33 eV and the stretched side −0.29, and neither counts as a result.", "The least direct gap changes by −6 meV when squeezed and by +4 meV when stretched, so its dE/d ln V is 0.24 eV and its dE/dP is −4.5 meV per GPa.", "A slope of under 1 eV in the volume is within the method's error, so even its sign is unsure."]}, "run_times": {"this_property": ["r²SCAN relaxation in a fixed cell, 9 runs (10 atoms, 200 k-points): from 10 s (4 steps) to 20 s (6 steps) on 16 vCPUs (AMD EPYC), summing to 2.0 min.", "r²SCAN single point with band energies, 3 runs (10 atoms, 60 k-points): from 14 s to 16 s (both of those: bands at 57 k-points) on 4 vCPUs (AMD EPYC), summing to 45 s.", "Together these used 35 vCPU-minutes."]}}